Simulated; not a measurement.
{"formula": "La5IrIn", "space_group": "P4/mmm", "property": "plasma frequency and Fermi velocity", "method": {"name": "r²SCAN", "program": "The DFT code and BoltzTraP2 26.3.1", "known_error": "In our tests on 28 metals, its plasma frequencies missed the measured ones by 13% in the median and were mostly too high, most of all in the magnets Fe and FeSn, at 1.7 and 2.6 times the measured."}, "notes": ["BoltzTraP2 interpolated the bands from 2106 irreducible k-points. The sums over the Fermi surface are at 300 K, without spin–orbit coupling. The plasma frequency is Drude's, unscreened. All electrons are taken to have one mean free path λ, which isn't calculated. Correlations that make electrons heavier are left out.", "These are the figures of the magnetic order that is given, and can change much with that order."], "caution": "The crystal's structure or ground state is in some doubt; see the notes after the results.", "structure": {"cell": {"a": 5.106, "c": 8.38}, "sites": [["La", "1a", 0, 0, 0], ["La", "4i", 0, 0.5, 0.3013], ["Ir", "1b", 0, 0, 0.5], ["In", "1c", 0.5, 0.5, 0]], "relaxed_in": "r²SCAN", "starting_structure": "a calculated one from the Alexandria database"}, "values": {"plasma_frequency_eV": 2.28, "rms_fermi_velocity_1e5_m_per_s": 2.39, "resistivity_times_mean_free_path_1e-16_ohm_m2": 25.2, "lowest_plasma_frequency_eV": 1.71, "highest_plasma_frequency_eV": 2.51, "resistivity_times_mean_free_path_along_best_axis_1e-16_ohm_m2": 21.4, "resistivity_times_mean_free_path_along_worst_axis_1e-16_ohm_m2": 39.6}, "ground_state": {"method": "r²SCAN", "program": "dft", "energy_above_hull_meV_per_atom": 65, "magnetic_order": "antiferromagnetic", "kind_of_order_is_decided_in_this_method": false}, "notes_on_the_results": {"notes": ["The plasma frequency is 2.51 eV in the ab plane and 1.71 along c, with a root mean square of 2.28. On their own k-mesh, these sums have 1.09 states per eV and atom at the Fermi level.", "The resistivity times λ is 21.4 × 10⁻¹⁶ Ω m² in the ab plane and 39.6 along c, with a harmonic mean of 25.2.", "The remaining notes are on the crystal's structure and ground state.", "The magnetic order is undecided, since the lowest states are too close to rank with confidence. DFT often gives a metal weak moments that the real one lacks, so this one's may not be real."]}, "run_times": {"this_property": ["r²SCAN single point with band energies, 15 runs (14 atoms, 196 k-points, spin-polarised): from 51 s (bands at 30 k-points) to 2.7 min (bands at 527 k-points) on 16 vCPUs (AMD EPYC), summing to 25 min.", "BoltzTraP2, band interpolation and Boltzmann transport, 6 runs (14 atoms, 26 bands): from 4 s (30 irreducible k-points) to 40 s (2,106 irreducible k-points) on 4 vCPUs (Intel Xeon), summing to 68 s.", "Together these used 6.8 vCPU-hours."]}}